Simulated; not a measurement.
{"formula": "Li2CrO2", "space_group": "Immm", "property": "Bader charges", "method": {"name": "r²SCAN+U (U = 1 eV on Cr), with Bader's analysis of the density", "program": "our DFT code", "known_error": "In our tests on over 100 crystals, our DFT code's and VASP's mean charges of an element differed by 0.01 e in the median, and by about 0.3 e at most, in perchlorates, where our DFT code's match a calculation with all the electrons."}, "notes": ["A Bader charge is not an oxidation state: in a salt it's usually smaller, and in an alloy it also counts how the atoms share the space.", "Our own script averages the atoms' charges, and gives any maximum of the density on a bond between two like atoms of a non-metal or metalloid to those atoms.", "The remaining notes are on the crystal's structure and ground state.", "In our tests on oxides, the gap in r²SCAN with a U missed measured ones by 0.5 eV on average, and was about as often too wide as too narrow.", "r²SCAN+U can choose the wrong magnetic order, or give one to a crystal that really has none."], "caution": "The crystal's structure or ground state is in some doubt; see the notes after the results.", "structure": {"cell": {"a": 2.895, "b": 3.617, "c": 9.594}, "sites": [["Li", "4i", 0, 0, 0.2844], ["Cr", "2a", 0, 0, 0], ["O", "4j", 0.5, 0, 0.1449]], "relaxed_in": "r²SCAN+U (U = 1 eV on Cr)", "starting_structure": "a calculated one from the Materials Project"}, "values": {"mean_charges_e": {"Li": 0.88, "Cr": 1.3, "O": -1.53}, "mean_basin_volumes_Å3": {"Li": 2.9, "Cr": 14.2, "O": 15.1}}, "ground_state": {"method": "r²SCAN+U", "program": "our DFT code", "energy_above_hull_meV_per_atom": 57, "magnetic_order": "antiferromagnetic"}, "notes_on_the_results": {"notes": ["The remaining notes are on the crystal's structure and ground state.", "The crystal's relaxation began in space group C2/m with 10 atoms in the primitive cell, and ended within 0.03 Å of the higher symmetry of space group Immm.", "Learned potentials relaxed some other structures of this formula and put them higher, and DFT didn't calculate them, so one may still be lower.", "The lowest calculated mixture of competing phases rests on the fitted energy of Cr, with which that metal's compounds are usually off by 0.1 eV for each of its atoms, and seldom by over 0.3. Alloys and other metal-rich compounds of Cr are left out in r²SCAN+U, and one of them might lower the mixture."]}, "run_times": {"this_property": ["Our DFT code, r²SCAN+U single point with Bader charges (10 atoms, 360 k-points, spin-polarised): 11 s on 16 vCPUs (AMD EPYC)."]}}